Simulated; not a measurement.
{"formula": "ScIr6Si4", "space_group": "P-6m2", "property": "Mössbauer parameters", "of": {"nucleus": "193Ir"}, "method": {"name": "r²SCAN", "program": "dft", "known_error": "These runs use's own PAW data, which differ from the ground state's."}, "notes": ["Spin–orbit coupling is left out, which can move the gradients at and beside Ir. In our tests it moved some heavy elements' by next to nothing, and Bi's in Bi₂Se₃ by over half."], "values": {"sites": {"Ir1": {"isomer_shift_mm_per_s": -0.59, "quadrupole_splitting_mm_per_s": 2.64, "Vzz_1e21_V_per_m2": 17.0, "asymmetry": 0.19, "Vzz_axis": "at right angles to c"}, "Ir2": {"isomer_shift_mm_per_s": -0.33, "quadrupole_splitting_mm_per_s": -1.73, "Vzz_1e21_V_per_m2": -10.5, "asymmetry": 0.65, "Vzz_axis": "at right angles to c"}}, "mean_isomer_shift_mm_per_s": -0.46}, "structure": {"cell": {"a": 6.975, "c": 3.756}, "sites": [["Sc", "1a", 0, 0, 0], ["Ir", "3j", 0.5334, 0.4666, 0], ["Ir", "3k", 0.1956, 0.8044, 0.5], ["Si", "1c", "1/3", "2/3", 0], ["Si", "3k", 0.8058, 0.1942, 0.5]], "relaxed_in": "r²SCAN", "starting_structure": "a guess, made by putting other elements into another crystal's structure, and relaxing or resizing it with learned potentials"}, "ground_state": {"method": "r²SCAN", "program": "dft", "energy_above_hull_meV_per_atom": 8, "magnetic_order": "none"}, "notes_on_the_results": {"notes": ["The parameters are for atoms at rest. Velocities are for the γ ray of 73 keV. The splitting has the sign of eQVzz, for the ground level's tabulated quadrupole moment Q of +751 mb (Stone, IAEA, INDC(NDS)-0833, 2021). A site's number counts its element's sites in the structure's order.", "By Löwdin's projections in the DFT code, Ir1's d orbitals hold 8.07 electrons, and dxy + dx²−y² − (dxz + dyz)/2 − dz² is +0.07, with z along the axis of Vzz; Ir2's d orbitals hold 8.14 electrons, and dxy + dx²−y² − (dxz + dyz)/2 − dz² is +0.03, with z along the axis of Vzz. These counts move charge from anions to cations, so they compare only between sites with like neighbours, and to about 0.03 electron. A positive imbalance makes Vzz more positive, but uneven p orbitals, which aren't counted, often outweigh it.", "The isomer shift is against Ir metal, from the density at the nucleus by a straight line that is fitted to the measured shifts of 7 sites. So few sites make the known error itself unsure, and five of them are complex ions, which we calculated in salts of our own choice."]}, "run_times": {"this_property": ["r²SCAN single point with electric field gradients (11 atoms, 1,377 k-points): 57 s on 4 vCPUs (Intel Xeon).", "r²SCAN single point with electric field gradients on a coarser k-mesh as a check (11 atoms, 637 k-points): 21 s on 4 vCPUs (Intel Xeon).", "r²SCAN single point (11 atoms, 637 k-points): 28 s on 4 vCPUs (AMD EPYC).", "Together these used 7.1 vCPU-minutes."]}}